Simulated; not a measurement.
{"formula": "GaNb4S8", "space_group": "F-43m", "property": "relaxed structure and ground state", "method": {"name": "r²SCAN", "program": "dft", "in_general": "The crystal is relaxed with density functional theory in a plane-wave PAW code, using r²SCAN, a meta-GGA functional, with spin. DFT starts from a learned potential's guess (PET-MAD or PET-OMat) where that lies near the starting structure, and from the starting structure too where the guess goes far. A few collinear magnetic orders are tried wherever a moment survives, and the relaxation keeps the starting symmetry unless such an order lowers it. All this is at 0 K, for perfectly ordered crystals, without zero-point energy, spin–orbit coupling, a Hubbard U or long-range dispersion forces."}, "values": {"volume_Å3_per_atom": 19.42, "density_g_per_cm3": 4.59, "formation_energy_eV_per_atom": -1.199, "cohesive_energy_eV_per_atom": 5.21, "band_gap_eV": 0.0, "magnetic_order": "none"}, "structure": {"cell": {"a": 10.033}, "sites": [["Ga", "4a", 0, 0, 0], ["Nb", "16e", 0.3949, 0.3949, 0.3949], ["S", "16e", 0.1324, 0.1324, 0.1324], ["S", "16e", 0.6318, 0.6318, 0.6318]], "relaxed_in": "r²SCAN", "starting_structure": "a measured one from the Crystallography Open Database", "before_relaxation": {"space_group": "F-43m", "cell": {"a": 9.985}, "sites": [["Ga", "4a", 0, 0, 0], ["Nb", "16e", 0.3946, 0.3946, 0.3946], ["S", "16e", 0.1329, 0.1329, 0.1329], ["S", "16e", 0.6328, 0.6328, 0.6328]]}}, "measured": ["Measured at 293 K: a = 9.985 Å (Pocha et al., Journal of the American Chemical Society, 2005; COD 4100183). The relaxed volume is 1.4% larger. In the measured cell, the relaxed fractional coordinates put every atom within 0.02 Å of its measured place."], "notes_on_the_results": {"notes": ["Relaxed GaNb₄S₈: space group F-43m, 13 atoms in the primitive cell, 19.42 Å³ per atom, 4.59 g/cm³", "Neighbours: Ga has 4 S at 2.30 Å [GaS₄ tetrahedron]. Nb has 6 S (3 at 2.41 and 3 at 2.66 Å) and 3 Nb at 2.98 Å [NbS₆ octahedron, uneven bonds, angles 78 to 102°]. S1 has 1 Ga at 2.30 Å and 3 Nb at 2.66 Å. S2 has 3 Nb at 2.41 Å.", "Formation energy: −1.199 eV per atom, from α-Ga (space group Cmce), bcc Nb (space group Im-3m) and orthorhombic S₈ (space group Fddd).", "Magnetism: no moments. No lower state came from starting with parallel or opposed spins.", "Band gap (r²SCAN): none, so it is a metal. The density of states at the Fermi level, averaged over about 0.1 eV, is 0.50 per eV per atom."]}, "run_times": {"this_calculation": ["r²SCAN single point, 8 runs (13 atoms): from 6 s (128 k-points, light settings) to 30 s (4×4×4 k-mesh, spin-polarised) on 4 vCPUs, summing to 2.1 min.", "r²SCAN single point, 3 runs (26 atoms, 64 k-points, spin-polarised, light settings): 10 to 16 s each on 16 vCPUs (AMD EPYC), summing to 42 s.", "r²SCAN relaxation (13 atoms, 6×6×6 k-mesh, 4 steps): 9 s on 16 vCPUs (AMD EPYC).", "r²SCAN single point with band energies (13 atoms, 6×6×6 k-mesh, bands at 45 k-points): 17 s on 4 vCPUs (AMD EPYC).", "Together these used 23 vCPU-minutes."]}}